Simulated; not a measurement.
{"formula": "HfZn12", "space_group": "I4/mmm", "property": "plasma frequency and Fermi velocity", "method": {"name": "r²SCAN", "program": "The DFT code and BoltzTraP2 26.3.1", "known_error": "In our tests on 28 metals, its plasma frequencies missed the measured ones by 13% in the median and were mostly too high, most of all in the magnets Fe and FeSn, at 1.7 and 2.6 times the measured."}, "notes": ["BoltzTraP2 interpolated the bands from 120 irreducible k-points. The sums over the Fermi surface are at 300 K, without spin–orbit coupling. The plasma frequency is Drude's, unscreened. All electrons are taken to have one mean free path λ, which isn't calculated. Correlations that make electrons heavier are left out."], "structure": {"cell": {"a": 8.575, "c": 5.118}, "sites": [["Hf", "2a", 0, 0, 0], ["Zn", "8f", 0.25, 0.25, 0.25], ["Zn", "8i", 0.3513, 0, 0], ["Zn", "8j", 0.2881, 0.5, 0]], "relaxed_in": "r²SCAN", "starting_structure": "a calculated one from the Alexandria database"}, "values": {"plasma_frequency_eV": 5.49, "rms_fermi_velocity_1e5_m_per_s": 8.43, "resistivity_times_mean_free_path_1e-16_ohm_m2": 15.2, "lowest_plasma_frequency_eV": 5.03, "highest_plasma_frequency_eV": 6.3, "resistivity_times_mean_free_path_along_best_axis_1e-16_ohm_m2": 11.6, "resistivity_times_mean_free_path_along_worst_axis_1e-16_ohm_m2": 17.9}, "ground_state": {"method": "r²SCAN", "program": "dft", "energy_above_hull_meV_per_atom": 0, "magnetic_order": "none"}, "notes_on_the_results": {"notes": ["The plasma frequency is 5.03 eV in the ab plane and 6.30 along c, with a root mean square of 5.49. On their own k-mesh, these sums have 0.23 states per eV and atom at the Fermi level.", "The resistivity times λ is 17.9 × 10⁻¹⁶ Ω m² in the ab plane and 11.6 along c, with a harmonic mean of 15.2."]}, "run_times": {"this_property": ["r²SCAN single point with band energies (13 atoms, 256 k-points, bands at 51 k-points): 26 s on 4 vCPUs (AMD EPYC).", "r²SCAN single point with band energies, 2 runs (13 atoms, 256 k-points): 13 s (bands at 120 k-points) and 28 s (bands at 320 k-points) on 16 vCPUs.", "BoltzTraP2, band interpolation and Boltzmann transport, 2 runs (13 atoms, 5 bands): 11 s (51 irreducible k-points) and 12 s (120 irreducible k-points) on 4 vCPUs (Intel Xeon).", "Together these used 14 vCPU-minutes."]}}